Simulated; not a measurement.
{"formula": "Y2MgZn4Ga3", "space_group": "P-4m2", "property": "Bader charges", "method": {"name": "r²SCAN, with Bader's analysis of the density", "program": "our DFT code", "known_error": "In our tests on over 100 crystals, our DFT code's and VASP's mean charges of an element differed by 0.01 e in the median, and by about 0.3 e at most, in perchlorates, where our DFT code's match a calculation with all the electrons."}, "notes": ["Sites are numbered by element in the order of the structure's list, and are given only where an element's atoms differ by 0.05 e or more.", "A Bader charge is not an oxidation state: in a salt it's usually smaller, and in an alloy it also counts how the atoms share the space.", "Our own script averages the atoms' charges, and gives any maximum of the density on a bond between two like atoms of a non-metal or metalloid to those atoms.", "Electrons between the atoms, as in an electride, count as an atom's unless the density has a maximum there."], "structure": {"cell": {"a": 4.115, "c": 10.928}, "sites": [["Y", "2g", 0, 0.5, 0.2614], ["Mg", "1a", 0, 0, 0], ["Zn", "1c", 0.5, 0.5, 0.5], ["Zn", "1d", 0, 0, 0.5], ["Zn", "2g", 0, 0.5, 0.8544], ["Ga", "1b", 0.5, 0.5, 0], ["Ga", "2g", 0, 0.5, 0.6358]], "relaxed_in": "r²SCAN", "starting_structure": "a calculated one from the Alexandria database"}, "values": {"mean_charges_e": {"Y": 1.65, "Mg": 1.5, "Zn": -0.65, "Ga": -0.74}, "charges_of_unlike_sites_e": {"Zn1": -0.18, "Zn2": -0.2, "Zn3": -1.11, "Ga1": -0.79, "Ga2": -0.71}, "mean_basin_volumes_Å3": {"Y": 17.1, "Mg": 6.4, "Zn": 20.0, "Ga": 21.5}}, "ground_state": {"method": "r²SCAN", "program": "our DFT code", "energy_above_hull_meV_per_atom": 37, "magnetic_order": "none"}, "run_times": {"this_property": ["Our DFT code, r²SCAN single point with Bader charges (10 atoms, 486 k-points): 45 s on 4 vCPUs (AMD EPYC)."]}}